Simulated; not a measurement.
{"title": "Selective deposition: binding and first reactions of Si₂H₆ [disilane] on Si₀.₅Ge₀.₅(100)-(2×1), with one H on each dimer atom", "notation": "A star marks what is bound to the surface. SiH₃ is silyl.", "series": [{"series": "Selective deposition: Si₂H₆ [disilane] on each surface", "what_changes": "the surface"}, {"series": "Selective deposition: each precursor on Si₀.₅Ge₀.₅(100)-(2×1), with one H on each dimer atom", "what_changes": "the precursor"}], "method": {"slab": "The slab was cut from the bulk crystal, with 7 atomic layers and an H-capped back. The lowest 2 layers and their H are held. For this record DFT relaxed all but the 32 held atoms of the slab's 80 (Ge₂₈Si₂₈H₂₄), in a periodic cell of 11.07 by 11.07 Å at 90° (1.22 nm²) that is 30 Å high.", "dft": "Plane-wave PAW DFT, with a cutoff of 510 eV (around which the plane waves fade out), a 2×2 mesh of k-points shifted from Γ by 0.5 and 0.5 of a step, Gaussian smearing of 0.01 eV and a dipole correction. Each gas is one molecule in a box, at the same cutoff. Structures were converged on r²SCAN+rVV10's own forces, to 0.03 eV/Å unless a doubt says otherwise, by our optimiser, in which a learned potential only chooses the next point. Each energy is then a single point with a search for lower electronic states, magnetic ones included. The values in HSE06-D3(BJ), optB88-vdW, rev-vdW-DF2 and ωB97M-V are such single points on r²SCAN+rVV10's structures, and not those methods' own minima or saddles.", "search_for_poses": "Poses of the whole molecule were proposed by the learned potential PET-MAD-S 1.6.0 and another learned potential, from 240 starts and by brief heating. DFT relaxed 6 of the lowest. The bound state is the lowest that stayed whole, of those and of the reactions' own starts, and a lower one may exist.", "search_for_reactions": "The sorts of reaction were chosen by rule, from the molecule's groups and the face's sites. Each was searched with the potential PET-MAD (PET-MAD-S 1.6, learned from r²SCAN without spin), with D3(BJ) added, from many docked starts at a few sites of each kind and from the lowest poses, by climbing from half-made bonds and by driving them. A second search with a learned potential proposed further paths. DFT followed the likeliest paths of the likeliest sorts, going by their tops and by how firmly their products are held. A product is its own path's, and a lower one may lie at another site. A saddle has a negative curvature in DFT, and was followed down on both sides. No barrier was searched for between the gas, the bound state and a path's own start. A lower path, or another reaction altogether, may exist.", "warnings": "The optimiser's points go through the program's interface for dynamics, which can warn of a trajectory's energy whenever the search jumps to an unrelated structure. A real change of electronic state at a given structure shows against its single point, and is then listed as a doubt.", "states": "All of these are r²SCAN+rVV10's, unless a key names another method. An atom's number is its place in the cell, and a bonded neighbour is any atom within about 1.3 times the sum of the covalent radii, which at a saddle can be a mere contact. Energies count from the surface before the step, with any arriving gas far away. An imaginary wavenumber is from DFT's curvature along a direction that the optimiser's model gave, so its size is a lower limit. Bader's charges are left out where their basins were doubtful, and on a slab with covalent bonds between like atoms, where their signs can mislead. Löwdin's are on another scale, and are too positive by the electrons that their orbitals miss, as their mean shows. A slab's gap and edges are those of the whole thin slab at its k-points, surface states and underside included, so they aren't the material's own. Those points omit Γ, so they can overstate even the slab's gap, and serve only to compare states. Where a molecule has no bound empty level, its LUMO is a state of its box. The dipole is the whole cell's, and is positive where its positive end is on top. Lists of vibrations hold the other atoms still, and so can give a smaller imaginary one. Positions are those of the molecule and the atoms that hold it, with the vacuum along +z."}, "known_errors": ["This method's transition states missed our check against measurements: r²SCAN+rVV10 put 18 of 19, mostly of small molecules on silicon and metals, lower against the gas than experiments do, and was off by 0.38 eV on average (76% of their mean size, or 3.7 decades in a rate at 250 °C), and rev-vdW-DF2 by 0.30 eV (59%). A second check judged r²SCAN+rVV10's mean errors by pass marks that we fixed beforehand. Its measurements are mostly of small molecules, and its desorptions mostly of weakly bound ones, near 200 K. The 55 free-energy barriers to desorption from metals were 22% off, mostly too high, which passes, but is no better than guessing one value for all (rev-vdW-DF2 was 30% off, mostly too low, and misses). Without Au and Ag r²SCAN+rVV10's error is 32%, which would miss. The 31 on bare oxides and graphite were 18% off, which passes (rev-vdW-DF2 was 29% off, and misses). The 20 prefactors of desorption were 1.5 decades off, mostly too high, which only just passes, but is no better than guessing one value for all. The 16 free-energy barriers to a first reaction on metals were 26% off, mostly too low, which misses (rev-vdW-DF2 was 26% off, mostly too low, and misses). The 14 free-energy barriers to a layer's decomposition on metals were 51% off, mostly too high, which misses, and is no better than guessing one value for all (rev-vdW-DF2 was 50% off, and misses). The worst was four times too high, in a perfect layer that left its fragments no free site, and 3 more layers gave no value. The 10 chances that a precursor reacts at a collision were 4.2 decades off, too high in 8, which misses, and is no better than guessing one value for all (rev-vdW-DF2 was 4.0 decades off, too high in 8, and misses). About half of those references are our estimates from the dose that saturates a face, whereas the calculation is for its best site. The 12 chances that H₂ or CH₄ reacts at a collision with a metal were 1.6 decades off, too high in 12, which passes (rev-vdW-DF2 was 1.0 decades off, too high in 10, and passes). The 43 full layers' densities were 27% off, which misses. On metals the outcome was right for 42 of 43 molecules that react on heating, and 18 of 27 that leave whole, which misses. Another 5 of its slowest cases hadn't ended. No rate was checked for a precursor of Mo, Ru or Hf, on a native oxide, or for any precursor on a layer.", "In r²SCAN+rVV10, 39 bound states moved by 0.02 eV on average (1% of the binding), and by 0.2 eV at most. The tops of 34 fastest reactions moved by 0.11 eV (11% of the barrier): four were lower by 0.1 to 0.5 eV, and three were higher, the worst by 0.8 and 1.2 eV. Once a slower reaction's top fell by 0.5 eV, which made it the fastest. Both searches share their potentials and their rules for sites, so they can miss the same path.", "Outside the rates, energies are electronic ones, extrapolated to no smearing, with no zero-point, thermal or entropy terms and no spin–orbit coupling. They hold for this slab and coverage, and the slab's size wasn't varied for this case.", "The face is one ideal slab, without steps, defects or impurities other than any that its description names, and it carries one such molecule in each cell.", "These are calculated steps on ideal slabs, and no forecast of whether or where a film grows, even where the methods agree. A rule that we built on such steps called 22 of 50 published cases of selective deposition rightly (44%), where always saying “no selectivity” gets 25.", "Our H-terminated SiGe(100) is taken to keep all its H, but a dimer's loss of H₂ costs only 1.7 eV on average in r²SCAN+rVV10. So a hot face has some bare dimers, whose reactions are left out, and can outweigh those that are given."], "doubts": ["The alloy is one random arrangement, with each layer half Ge and every dimer Si–Ge, whereas Ge gathers at a real face."], "binding": {"value": {"quantity": "adsorption energy, which is negative where it binds. With its sign turned it's the barrier to desorption, if none lies in the way of adsorption", "eV": {"r²SCAN+rVV10": -0.36, "HSE06-D3(BJ)": -0.55, "optB88-vdW": -0.46, "rev-vdW-DF2": -0.35, "ωB97M-V": -0.5}, "agreement": "The slab's 5 methods with dispersion agree on the sign, and span 0.20 eV, or 56% of r²SCAN+rVV10's value."}, "relaxed_poses_above_the_lowest_in_r²SCAN+rVV10_eV": "0.00, 0.00, 0.00, 0.00, 0.01, 0.01. These are the relaxations' own energies, before any search for a lower magnetic state.", "held_by": "no bond or hydrogen bond, going by distances", "shortest_distances_Å": {"its Si to the face's H": 2.8}, "states": {"the surface alone": {"bonded_neighbours_Å": {"H77": "Si53 1.49", "H80": "Ge56 1.54"}, "loewdin_charges_e": {"H77": -0.05, "H80": -0.01, "mean of all atoms": 0.03}, "gap_eV": {"r²SCAN+rVV10": 1.68, "HSE06-D3(BJ)": 2.07}, "band_edges_from_the_vacuum_eV": {"r²SCAN+rVV10": {"highest_filled": -5.06, "lowest_empty": -3.38}, "HSE06-D3(BJ)": {"highest_filled": -5.27, "lowest_empty": -3.2}}, "dipole_e_Å": 0.01}, "the free molecule": {"bonded_neighbours_Å": {"Si81": "H82 1.48, H83 1.48, H84 1.48, Si85 2.33"}, "loewdin_charges_e": {"Si81": 0.4, "mean of all atoms": 0.05}, "homo_lumo_gap_eV": {"r²SCAN+rVV10": 7.19, "HSE06-D3(BJ)": 7.47}}, "the bound molecule": {"bonded_neighbours_Å": {"H77": "Si53 1.49", "H80": "Ge56 1.54", "Si81": "H84 1.49, H82 1.49, H83 1.49, Si85 2.35"}, "loewdin_charges_e": {"H77": -0.07, "H80": -0.04, "Si81": 0.37, "mean of all atoms": 0.03}, "gap_eV": {"r²SCAN+rVV10": 1.67, "HSE06-D3(BJ)": 2.07}, "dipole_e_Å": -0.01}}, "vibrations": {"method": "r²SCAN+rVV10, harmonic, with imaginary wavenumbers written as negative", "moving_atoms": "H6Si2", "zero_point_energy_less_the_reactants_eV": 0.04, "wavenumbers_per_cm": [2213, 2208, 2206, 2200, 2192, 2183, 943, 938, 936, 929, 907, 825, 606, 600, 445, 436, 420, 231, 201, 80, 75, 60, 55, 37]}, "positions_Å": "Si53 -0.57 6.08 15.12; Ge56 3.29 2.16 15.13; H77 -0.26 5.72 16.53; H80 2.90 2.47 16.59; Si81 0.52 3.31 17.80; H82 -0.70 3.82 18.48; H83 0.14 2.94 16.41; H84 0.98 2.09 18.50; Si85 2.20 4.96 17.79; H86 2.56 5.33 16.40; H87 3.42 4.47 18.47; H88 1.73 6.19 18.48"}, "reactions": [{"sort": "scission of its Si–H bond", "equation": "Si₂H₆ → SiH₂(SiH₃)* + H*, opening one of the face's Si–Ge bonds", "reacting_bonds": {"where_the_path's_search_began": "with the molecule's Si brought to a GeH bonded to three Si, and its H to a SiH bonded to three Ge, across the bond between those", "bonds_to_form": ["Si81–Ge50", "H83–Si53"], "bonds_to_break": ["Si81–H83", "Ge50–Si53"]}, "outcome": "One saddle was found on the path.", "values": [{"quantity": "barrier, from the bound molecule to the highest saddle", "eV": {"r²SCAN+rVV10": 2.04, "HSE06-D3(BJ)": 2.08, "optB88-vdW": 1.88, "rev-vdW-DF2": 1.87, "ωB97M-V": 2.21}, "agreement": "The slab's 5 methods with dispersion span 0.34 eV, or 17% of r²SCAN+rVV10's value."}, {"quantity": "energy of the highest saddle, from the reactants apart", "eV": {"r²SCAN+rVV10": 1.69, "HSE06-D3(BJ)": 1.53, "optB88-vdW": 1.42, "rev-vdW-DF2": 1.52, "ωB97M-V": 1.71}, "agreement": "The slab's 5 methods with dispersion agree on the sign, and span 0.29 eV, or 17% of r²SCAN+rVV10's value."}, {"quantity": "reaction energy with all the products on the surface, from the reactants apart", "eV": {"r²SCAN+rVV10": -0.39, "HSE06-D3(BJ)": -0.55, "optB88-vdW": -0.49, "rev-vdW-DF2": -0.37, "ωB97M-V": -0.48}, "agreement": "The slab's 5 methods with dispersion agree on the sign, and span 0.18 eV, or 46% of r²SCAN+rVV10's value."}], "states": [{"state": "the path's start", "is": "a minimum", "energy_eV": -0.28, "lengths_Å": {"Si81–Ge50": 4.08, "H83–Si53": 3.74, "Si81–H83": 1.49, "Ge50–Si53": 2.44}, "bonded_neighbours_Å": {"Ge50": "H74 1.54, Si47 2.40, Si42 2.41, Si53 2.44", "Si53": "H77 1.49, Ge46 2.38, Ge45 2.39, Ge50 2.44", "Si81": "H84 1.48, H83 1.49, H82 1.49, Si85 2.34", "H83": "Si81 1.49"}, "loewdin_charges_e": {"Ge50": 0.02, "Si53": 0.23, "Si81": 0.39, "H83": -0.09, "mean of all atoms": 0.03}, "gap_eV": {"r²SCAN+rVV10": 1.67, "HSE06-D3(BJ)": 2.07}, "dipole_e_Å": 0.0}, {"state": "the saddle", "is": "a saddle", "energy_eV": 1.69, "lengths_Å": {"Si81–Ge50": 3.46, "H83–Si53": 1.74, "Si81–H83": 1.55, "Ge50–Si53": 3.39}, "angles_deg": {"H83–Si81–Ge50": 66, "Si53–Ge50–Si81": 50, "Si81–H83–Si53": 125, "Ge50–Si53–H83": 67}, "imaginary_wavenumber_per_cm": 137, "bonded_neighbours_Å": {"Ge50": "H74 1.57, Si47 2.40, Si42 2.42", "Si53": "H77 1.50, H83 1.74, Ge46 2.37, Ge45 2.37, Si81 2.92", "Si81": "H84 1.48, H82 1.49, H83 1.55, Si85 2.34, Si53 2.92", "H83": "Si81 1.55, Si53 1.74"}, "loewdin_charges_e": {"Ge50": -0.29, "Si53": 0.39, "Si81": 0.5, "H83": -0.06, "mean of all atoms": 0.03}, "gap_eV": {"r²SCAN+rVV10": 1.33, "HSE06-D3(BJ)": 1.75}, "dipole_e_Å": 0.33}, {"state": "the path's end", "is": "a minimum", "energy_eV": -0.39, "lengths_Å": {"Si81–Ge50": 2.39, "H83–Si53": 1.49, "Si81–H83": 2.71, "Ge50–Si53": 4.21}, "bonded_neighbours_Å": {"Ge50": "H74 1.55, Si81 2.39, Si47 2.40, Si42 2.40", "Si53": "H83 1.49, H77 1.49, Ge46 2.37, Ge45 2.38", "Si81": "H84 1.49, H82 1.49, Si85 2.33, Ge50 2.39", "H83": "Si53 1.49"}, "loewdin_charges_e": {"Ge50": -0.02, "Si53": 0.32, "Si81": 0.28, "H83": -0.08, "mean of all atoms": 0.03}, "gap_eV": {"r²SCAN+rVV10": 1.72, "HSE06-D3(BJ)": 2.12}, "dipole_e_Å": 0.04}], "vibrations_at_its_top": {"method": "r²SCAN+rVV10, harmonic, with imaginary wavenumbers written as negative", "moving_atoms": "H8GeSi3", "zero_point_energy_less_the_reactants_eV": -0.0, "wavenumbers_per_cm": [2258, 2251, 2241, 2187, 2164, 2090, 1913, 1830, 1058, 944, 935, 912, 851, 838, 709, 662, 621, 560, 544, 512, 496, 430, 415, 353, 332, 258, 193, 178, 170, 129, 106, 83, 48, 42, 40, -146]}, "positions_Å": {"the saddle": "Si42 7.04 6.92 13.91; Ge45 9.59 4.16 13.80; Ge46 12.40 7.04 13.89; Si47 9.71 9.58 13.97; Ge50 8.73 7.87 15.34; Si53 11.11 5.46 15.08; H74 7.82 8.75 16.26; H77 12.10 4.53 15.72; Si81 10.68 6.41 17.80; H82 11.56 5.55 18.64; H83 10.32 5.46 16.63; H84 11.47 7.54 17.29; Si85 8.58 6.86 18.73; H86 8.38 8.32 18.86; H87 8.59 6.25 20.09; H88 7.52 6.22 17.92", "the path's end": "Si42 6.95 6.87 13.85; Ge45 9.66 4.19 13.85; Ge46 12.40 6.96 13.92; Si47 9.75 9.65 13.93; Ge50 8.13 8.46 15.22; Si53 11.10 5.48 15.24; H74 7.04 9.55 15.37; H77 12.02 4.55 15.96; Si81 8.52 7.84 17.49; H82 8.33 6.38 17.67; H83 10.31 6.21 16.27; H84 9.90 8.19 17.91; Si85 6.93 9.05 18.70; H86 7.21 10.50 18.54; H87 6.94 8.71 20.15; H88 5.59 8.76 18.15"}}, {"sort": "exchange of its H with the face's Ge–H", "equation": "Ge–H* + Si₂H₆ → Ge–SiH₂(SiH₃)* + H₂", "reacting_bonds": {"where_the_path's_search_began": "at a GeH bonded to three Si, with that group's own hydrogen", "bonds_to_form": ["H74–H84", "Si81–Ge50"], "bonds_to_break": ["Ge50–H74", "Si81–H84"]}, "outcome": "One saddle was found on the path.", "values": [{"quantity": "barrier, from the bound molecule to the highest saddle", "eV": {"r²SCAN+rVV10": 2.0, "HSE06-D3(BJ)": 1.94, "optB88-vdW": 1.83, "rev-vdW-DF2": 1.76, "ωB97M-V": 2.28}, "agreement": "The slab's 5 methods with dispersion span 0.52 eV, or 26% of r²SCAN+rVV10's value."}, {"quantity": "energy of the highest saddle, from the reactants apart", "eV": {"r²SCAN+rVV10": 1.64, "HSE06-D3(BJ)": 1.39, "optB88-vdW": 1.37, "rev-vdW-DF2": 1.41, "ωB97M-V": 1.78}, "agreement": "The slab's 5 methods with dispersion agree on the sign, and span 0.41 eV, or 25% of r²SCAN+rVV10's value."}, {"quantity": "reaction energy with all the products on the surface, from the reactants apart", "eV": {"r²SCAN+rVV10": -0.47, "HSE06-D3(BJ)": -0.67, "optB88-vdW": -0.62, "rev-vdW-DF2": -0.53, "ωB97M-V": -0.48}, "agreement": "The slab's 5 methods with dispersion agree on the sign, and span 0.20 eV, or 43% of r²SCAN+rVV10's value."}, {"quantity": "reaction energy with the by-product in the gas, from the reactants apart", "eV": {"r²SCAN+rVV10": -0.45, "HSE06-D3(BJ)": -0.63, "optB88-vdW": -0.58, "rev-vdW-DF2": -0.5, "ωB97M-V": -0.45}, "agreement": "The slab's 5 methods with dispersion agree on the sign, and span 0.18 eV, or 40% of r²SCAN+rVV10's value."}, {"quantity": "desorption energy of the by-product, which includes the surface's relaxation afterwards, with no barrier searched for", "eV": {"r²SCAN+rVV10": 0.01, "HSE06-D3(BJ)": 0.04, "optB88-vdW": 0.04, "rev-vdW-DF2": 0.03, "ωB97M-V": 0.03}, "agreement": "The slab's 5 methods with dispersion agree on the sign, and span 0.03 eV."}], "notes": ["Where two minima follow each other on the path, the saddle between them wasn't located. They can differ in conformation or in bonding."], "states": [{"state": "the saddle", "is": "a saddle", "energy_eV": 1.64, "lengths_Å": {"H74–H84": 0.81, "Si81–Ge50": 3.65, "Ge50–H74": 2.33, "Si81–H84": 2.03}, "angles_deg": {"Ge50–H74–H84": 168, "Si81–H84–H74": 96, "H74–Ge50–Si81": 37, "H84–Si81–Ge50": 59}, "imaginary_wavenumber_per_cm": 354, "bonded_neighbours_Å": {"Ge50": "Si47 2.44, Si42 2.45, Si53 2.48", "H74": "H84 0.81", "Si81": "H83 1.47, H82 1.48, H75 1.71, Si85 2.33", "H84": "H74 0.81"}, "loewdin_charges_e": {"Ge50": -0.32, "H74": 0.09, "Si81": 0.51, "H84": 0.0, "mean of all atoms": 0.03}, "gap_eV": {"r²SCAN+rVV10": 1.42, "HSE06-D3(BJ)": 1.8}, "dipole_e_Å": 0.32, "other_bonds_since_the_reactants": "H75–Si81 formed"}, {"state": "the path's end", "is": "a minimum", "energy_eV": -0.47, "lengths_Å": {"H74–H84": 0.74, "Si81–Ge50": 2.39, "Ge50–H74": 5.14, "Si81–H84": 4.98}, "bonded_neighbours_Å": {"Ge50": "Si81 2.39, Si47 2.41, Si42 2.41, Si53 2.45", "H74": "H84 0.74", "Si81": "H82 1.49, H83 1.49, Si85 2.34, Ge50 2.39", "H84": "H74 0.74"}, "loewdin_charges_e": {"Ge50": -0.1, "H74": 0.03, "Si81": 0.28, "H84": 0.04, "mean of all atoms": 0.03}, "gap_eV": {"r²SCAN+rVV10": 1.67, "HSE06-D3(BJ)": 2.06}, "dipole_e_Å": 0.04}, {"state": "the surface after the step", "is": "a minimum", "lengths_Å": {"Si81–Ge50": 2.39}, "bonded_neighbours_Å": {"Ge50": "Si81 2.39, Si47 2.40, Si42 2.41, Si53 2.45", "Si81": "H82 1.49, H83 1.49, Si85 2.34, Ge50 2.39"}, "loewdin_charges_e": {"Ge50": -0.1, "Si81": 0.28, "mean of all atoms": 0.03}, "gap_eV": {"r²SCAN+rVV10": 1.67, "HSE06-D3(BJ)": 2.07}, "band_edges_from_the_vacuum_eV": {"r²SCAN+rVV10": {"highest_filled": -5.03, "lowest_empty": -3.36}, "HSE06-D3(BJ)": {"highest_filled": -5.24, "lowest_empty": -3.17}}, "dipole_e_Å": 0.04}]}, {"sort": "a swap of its SiH₃ for the hydrogen of the face's Ge–H", "equation": "Ge–H* + Si₂H₆ → Ge–SiH₃* + SiH₄", "reacting_bonds": {"where_the_path's_search_began": "at a GeH bonded to two Ge and one Si", "bonds_to_form": ["Ge52–Si85", "Si81–H76"], "bonds_to_break": ["Ge52–H76"], "bonds_free_to_break_or_stay": ["Si81–Si85"]}, "outcome": "One saddle was found on the path.", "values": [{"quantity": "barrier, from the bound molecule to the highest saddle", "eV": {"r²SCAN+rVV10": 2.1, "HSE06-D3(BJ)": 2.17, "optB88-vdW": 2.13, "rev-vdW-DF2": 2.03, "ωB97M-V": 2.56}, "agreement": "The slab's 5 methods with dispersion span 0.53 eV, or 25% of r²SCAN+rVV10's value."}, {"quantity": "energy of the highest saddle, from the reactants apart", "eV": {"r²SCAN+rVV10": 1.74, "HSE06-D3(BJ)": 1.62, "optB88-vdW": 1.67, "rev-vdW-DF2": 1.68, "ωB97M-V": 2.06}, "agreement": "The slab's 5 methods with dispersion agree on the sign, and span 0.44 eV, or 25% of r²SCAN+rVV10's value."}, {"quantity": "reaction energy with all the products on the surface, from the reactants apart", "eV": {"r²SCAN+rVV10": -0.59, "HSE06-D3(BJ)": -0.75, "optB88-vdW": -0.73, "rev-vdW-DF2": -0.6, "ωB97M-V": -0.71}, "agreement": "The slab's 5 methods with dispersion agree on the sign, and span 0.16 eV, or 27% of r²SCAN+rVV10's value."}, {"quantity": "reaction energy with the by-product in the gas, from the reactants apart", "eV": {"r²SCAN+rVV10": -0.41, "HSE06-D3(BJ)": -0.5, "optB88-vdW": -0.49, "rev-vdW-DF2": -0.44, "ωB97M-V": -0.47}, "agreement": "The slab's 5 methods with dispersion agree on the sign, and span 0.09 eV, or 22% of r²SCAN+rVV10's value."}, {"quantity": "desorption energy of the by-product, which includes the surface's relaxation afterwards, with no barrier searched for", "eV": {"r²SCAN+rVV10": 0.18, "HSE06-D3(BJ)": 0.25, "optB88-vdW": 0.23, "rev-vdW-DF2": 0.17, "ωB97M-V": 0.24}, "agreement": "The slab's 5 methods with dispersion agree on the sign, and span 0.08 eV, or 44% of r²SCAN+rVV10's value."}], "states": [{"state": "the saddle", "is": "a saddle", "energy_eV": 1.74, "lengths_Å": {"Ge52–Si85": 2.55, "Si81–H76": 1.8, "Ge52–H76": 1.92, "Si81–Si85": 2.48}, "angles_deg": {"H76–Ge52–Si85": 46, "Si81–Si85–Ge52": 95, "Ge52–H76–Si81": 171, "Si85–Si81–H76": 47}, "imaginary_wavenumber_per_cm": 683, "bonded_neighbours_Å": {"Ge52": "H76 1.92, Ge44 2.44, Ge45 2.48, Si49 2.46, Si85 2.55", "H76": "Si81 1.80, Si85 1.83, Ge52 1.92", "Si81": "H82 1.48, H84 1.48, H83 1.49, H76 1.80, Si85 2.48", "Si85": "H86 1.50, H88 1.50, H87 1.51, H76 1.83, Si81 2.48, Ge52 2.55"}, "loewdin_charges_e": {"Ge52": 0.04, "H76": -0.03, "Si81": 0.47, "Si85": 0.39, "mean of all atoms": 0.03}, "gap_eV": {"r²SCAN+rVV10": 1.66, "HSE06-D3(BJ)": 2.06}, "dipole_e_Å": -0.05}, {"state": "the path's end", "is": "a minimum", "energy_eV": -0.59, "lengths_Å": {"Ge52–Si85": 2.38, "Si81–H76": 1.49, "Ge52–H76": 3.25, "Si81–Si85": 4.07}, "bonded_neighbours_Å": {"Ge52": "Si85 2.38, Si49 2.46, Ge44 2.45, Ge45 2.45", "H76": "Si81 1.49", "Si81": "H82 1.48, H84 1.48, H83 1.48, H76 1.49", "Si85": "H88 1.48, H86 1.49, H87 1.49, Ge52 2.38"}, "loewdin_charges_e": {"Ge52": -0.06, "H76": -0.12, "Si81": 0.54, "Si85": 0.43, "mean of all atoms": 0.03}, "gap_eV": {"r²SCAN+rVV10": 1.68, "HSE06-D3(BJ)": 2.07}, "dipole_e_Å": 0.04}, {"state": "the surface after the step", "is": "a minimum", "lengths_Å": {"Ge52–Si85": 2.37}, "bonded_neighbours_Å": {"Ge52": "Si85 2.37, Si49 2.45, Ge44 2.45, Ge45 2.45", "Si85": "H88 1.48, H86 1.49, H87 1.49, Ge52 2.37"}, "loewdin_charges_e": {"Ge52": -0.05, "Si85": 0.44, "mean of all atoms": 0.03}, "gap_eV": {"r²SCAN+rVV10": 1.68, "HSE06-D3(BJ)": 2.08}, "band_edges_from_the_vacuum_eV": {"r²SCAN+rVV10": {"highest_filled": -5.06, "lowest_empty": -3.37}, "HSE06-D3(BJ)": {"highest_filled": -5.27, "lowest_empty": -3.19}}, "dipole_e_Å": 0.02}]}, {"sort": "exchange of its SiH₃ with the face's Ge–H", "equation": "Ge–H* + Si₂H₆ → Ge–SiH₃* + SiH₄", "reacting_bonds": {"where_the_path's_search_began": "at a GeH bonded to one Ge and two Si, with that group's own hydrogen", "bonds_to_form": ["H80–Si85", "Si81–Ge56"], "bonds_to_break": ["Ge56–H80", "Si81–Si85"]}, "outcome": "One saddle was found on the path.", "values": [{"quantity": "barrier, from the bound molecule to the highest saddle", "eV": {"r²SCAN+rVV10": 2.2, "HSE06-D3(BJ)": 2.22, "optB88-vdW": 2.04, "rev-vdW-DF2": 1.99, "ωB97M-V": 2.59}, "agreement": "The slab's 5 methods with dispersion span 0.60 eV, or 27% of r²SCAN+rVV10's value."}, {"quantity": "energy of the highest saddle, from the reactants apart", "eV": {"r²SCAN+rVV10": 1.84, "HSE06-D3(BJ)": 1.68, "optB88-vdW": 1.58, "rev-vdW-DF2": 1.64, "ωB97M-V": 2.09}, "agreement": "The slab's 5 methods with dispersion agree on the sign, and span 0.51 eV, or 28% of r²SCAN+rVV10's value."}, {"quantity": "reaction energy with all the products on the surface, from the reactants apart", "eV": {"r²SCAN+rVV10": -0.55, "HSE06-D3(BJ)": -0.72, "optB88-vdW": -0.68, "rev-vdW-DF2": -0.56, "ωB97M-V": -0.67}, "agreement": "The slab's 5 methods with dispersion agree on the sign, and span 0.17 eV, or 31% of r²SCAN+rVV10's value."}, {"quantity": "reaction energy with the by-product in the gas, from the reactants apart", "eV": {"r²SCAN+rVV10": -0.41, "HSE06-D3(BJ)": -0.5, "optB88-vdW": -0.49, "rev-vdW-DF2": -0.44, "ωB97M-V": -0.47}, "agreement": "The slab's 5 methods with dispersion agree on the sign, and span 0.09 eV, or 22% of r²SCAN+rVV10's value."}, {"quantity": "desorption energy of the by-product, which includes the surface's relaxation afterwards, with no barrier searched for", "eV": {"r²SCAN+rVV10": 0.13, "HSE06-D3(BJ)": 0.21, "optB88-vdW": 0.19, "rev-vdW-DF2": 0.12, "ωB97M-V": 0.19}, "agreement": "The slab's 5 methods with dispersion agree on the sign, and span 0.09 eV, or 69% of r²SCAN+rVV10's value."}], "notes": ["Where two minima follow each other on the path, the saddle between them wasn't located. They can differ in conformation or in bonding."], "states": [{"state": "the saddle", "is": "a saddle", "energy_eV": 1.84, "lengths_Å": {"H80–Si85": 1.58, "Si81–Ge56": 3.62, "Ge56–H80": 2.3, "Si81–Si85": 2.84}, "angles_deg": {"Ge56–H80–Si85": 129, "Si81–Si85–H80": 39, "H80–Ge56–Si81": 27, "Si85–Si81–Ge56": 64}, "imaginary_wavenumber_per_cm": 530, "bonded_neighbours_Å": {"Ge56": "Si48 2.44, Si51 2.48, Ge41 2.49", "H80": "Si85 1.58, Si81 1.88", "Si81": "H84 1.47, H83 1.47, H82 1.48, H77 1.81, H80 1.88, Si85 2.84", "Si85": "H88 1.48, H86 1.48, H87 1.49, H80 1.58, Si81 2.84"}, "loewdin_charges_e": {"Ge56": -0.28, "H80": -0.03, "Si81": 0.62, "Si85": 0.58, "mean of all atoms": 0.03}, "gap_eV": {"r²SCAN+rVV10": 1.5, "HSE06-D3(BJ)": 1.85}, "dipole_e_Å": 0.49, "other_bonds_since_the_reactants": "H77–Si81 formed"}, {"state": "the path's end", "is": "a minimum", "energy_eV": -0.55, "lengths_Å": {"H80–Si85": 1.48, "Si81–Ge56": 2.37, "Ge56–H80": 5.74, "Si81–Si85": 4.09}, "bonded_neighbours_Å": {"Ge56": "Si81 2.37, Si48 2.41, Si51 2.45, Ge41 2.45", "H80": "Si85 1.48", "Si81": "H82 1.48, H83 1.48, H84 1.49, Ge56 2.37", "Si85": "H87 1.48, H88 1.48, H80 1.48, H86 1.48"}, "loewdin_charges_e": {"Ge56": -0.08, "H80": -0.07, "Si81": 0.43, "Si85": 0.54, "mean of all atoms": 0.03}, "gap_eV": {"r²SCAN+rVV10": 1.68, "HSE06-D3(BJ)": 2.07}, "dipole_e_Å": 0.03}, {"state": "the surface after the step", "is": "a minimum", "lengths_Å": {"Si81–Ge56": 2.37}, "bonded_neighbours_Å": {"Ge56": "Si81 2.37, Si48 2.41, Si51 2.45, Ge41 2.45", "Si81": "H82 1.48, H83 1.49, H84 1.49, Ge56 2.37"}, "loewdin_charges_e": {"Ge56": -0.08, "Si81": 0.44, "mean of all atoms": 0.03}, "gap_eV": {"r²SCAN+rVV10": 1.68, "HSE06-D3(BJ)": 2.07}, "band_edges_from_the_vacuum_eV": {"r²SCAN+rVV10": {"highest_filled": -5.05, "lowest_empty": -3.37}, "HSE06-D3(BJ)": {"highest_filled": -5.27, "lowest_empty": -3.19}}, "dipole_e_Å": 0.02}]}, {"sort": "exchange of its H with the face's Si–H", "equation": "Si–H* + Si₂H₆ → Si–SiH₂(SiH₃)* + H₂", "reacting_bonds": {"where_the_path's_search_began": "at a SiH bonded to three Ge, with that group's own hydrogen", "bonds_to_form": ["H77–H83", "Si81–Si53"], "bonds_to_break": ["Si53–H77", "Si81–H83"]}, "outcome": "One saddle was found on the path.", "doubts": ["Some of these results are doubtful; see the notes after them."], "values": [{"quantity": "barrier, from the bound molecule to the highest saddle", "eV": {"r²SCAN+rVV10": 2.24, "HSE06-D3(BJ)": 2.16, "optB88-vdW": 2.04, "rev-vdW-DF2": 1.98, "ωB97M-V": 2.55}, "agreement": "The slab's 5 methods with dispersion span 0.57 eV, or 25% of r²SCAN+rVV10's value."}, {"quantity": "energy of the highest saddle, from the reactants apart", "eV": {"r²SCAN+rVV10": 1.88, "HSE06-D3(BJ)": 1.62, "optB88-vdW": 1.58, "rev-vdW-DF2": 1.63, "ωB97M-V": 2.05}, "agreement": "The slab's 5 methods with dispersion agree on the sign, and span 0.47 eV, or 25% of r²SCAN+rVV10's value."}, {"quantity": "reaction energy with all the products on the surface, from the reactants apart", "eV": {"r²SCAN+rVV10": -0.33, "HSE06-D3(BJ)": -0.54, "optB88-vdW": -0.46, "rev-vdW-DF2": -0.39, "ωB97M-V": -0.31}, "agreement": "The slab's 5 methods with dispersion agree on the sign, and span 0.23 eV, or 70% of r²SCAN+rVV10's value."}, {"quantity": "reaction energy with the by-product in the gas, from the reactants apart", "eV": {"r²SCAN+rVV10": -0.32, "HSE06-D3(BJ)": -0.51, "optB88-vdW": -0.43, "rev-vdW-DF2": -0.37, "ωB97M-V": -0.29}, "agreement": "The slab's 5 methods with dispersion agree on the sign, and span 0.22 eV, or 69% of r²SCAN+rVV10's value."}, {"quantity": "desorption energy of the by-product, which includes the surface's relaxation afterwards, with no barrier searched for", "eV": {"r²SCAN+rVV10": 0.01, "HSE06-D3(BJ)": 0.04, "optB88-vdW": 0.04, "rev-vdW-DF2": 0.03, "ωB97M-V": 0.02}, "agreement": "The slab's 5 methods with dispersion agree on the sign, and span 0.03 eV."}], "notes": ["Where two minima follow each other on the path, the saddle between them wasn't located. They can differ in conformation or in bonding."], "states": [{"state": "the saddle", "is": "a saddle", "energy_eV": 1.88, "lengths_Å": {"H77–H83": 0.81, "Si81–Si53": 3.73, "Si53–H77": 2.32, "Si81–H83": 2.06}, "angles_deg": {"Si53–H77–H83": 167, "Si81–H83–H77": 99, "H77–Si53–Si81": 37, "H83–Si81–Si53": 56}, "imaginary_wavenumber_per_cm": 347, "bonded_neighbours_Å": {"Si53": "Ge46 2.42, Ge45 2.43, Ge50 2.48", "H77": "H83 0.81", "Si81": "H84 1.47, H82 1.48, H80 1.67, Si85 2.33", "H83": "H77 0.81"}, "loewdin_charges_e": {"Si53": -0.15, "H77": 0.07, "Si81": 0.49, "H83": -0.01, "mean of all atoms": 0.03}, "gap_eV": {"r²SCAN+rVV10": 1.3, "HSE06-D3(BJ)": 1.68}, "dipole_e_Å": 0.24, "other_bonds_since_the_reactants": "H80–Si81 formed"}, {"state": "the path's end", "is": "a minimum", "energy_eV": -0.33, "lengths_Å": {"H77–H83": 0.74, "Si81–Si53": 2.35, "Si53–H77": 4.88, "Si81–H83": 4.56}, "bonded_neighbours_Å": {"Si53": "Si81 2.35, Ge46 2.39, Ge45 2.40, Ge50 2.45", "H77": "H83 0.74", "Si81": "H82 1.49, H84 1.49, Si85 2.34, Si53 2.35", "H83": "H77 0.74"}, "loewdin_charges_e": {"Si53": 0.09, "H77": 0.03, "Si81": 0.25, "H83": 0.04, "mean of all atoms": 0.03}, "gap_eV": {"r²SCAN+rVV10": 1.67, "HSE06-D3(BJ)": 2.06}, "dipole_e_Å": 0.03}, {"state": "the surface after the step", "is": "a minimum", "lengths_Å": {"Si81–Si53": 2.35}, "bonded_neighbours_Å": {"Si53": "Si81 2.35, Ge46 2.39, Ge45 2.40, Ge50 2.45", "Si81": "H82 1.49, H84 1.49, Si85 2.34, Si53 2.35"}, "loewdin_charges_e": {"Si53": 0.09, "Si81": 0.25, "mean of all atoms": 0.03}, "gap_eV": {"r²SCAN+rVV10": 1.67, "HSE06-D3(BJ)": 2.06}, "band_edges_from_the_vacuum_eV": {"r²SCAN+rVV10": {"highest_filled": -5.05, "lowest_empty": -3.38}, "HSE06-D3(BJ)": {"highest_filled": -5.26, "lowest_empty": -3.19}}, "dipole_e_Å": 0.02}], "notes_on_the_results": {"doubts": ["By intermediate 1, Ge56–H80 parted too. The energies include that."]}}], "other_sorts_that_were_searched": [{"sort": "exchange of its SiH₃ with the face's Si–H", "equation": "Si–H* + Si₂H₆ → Si–SiH₃* + SiH₄", "outcome": "The potential ranked it behind those above, so DFT didn't follow it."}, {"sort": "a swap of its SiH₃ for the hydrogen of the face's Si–H", "equation": "Si–H* + Si₂H₆ → Si–SiH₃* + SiH₄", "outcome": "The potential ranked it behind those above, so DFT didn't follow it."}, {"sort": "scission of its Si–SiH₃ bond", "equation": "Si₂H₆ → SiH₃* + SiH₃*", "outcome": "The potential ranked it behind those above, so DFT didn't follow it."}], "rates": {"about": "Rates are by transition-state theory, from each named method's energies on r²SCAN+rVV10's structures, with a value for each temperature. The spread is the range of the methods' logarithms. rev-vdW-DF2 and optB88-vdW are close kin, so their agreement shows little. Gases are ideal, with their translation, rigid rotation, symmetry number and spin. Calculated vibrations are r²SCAN+rVV10's harmonic ones, of the whole molecule and of the surface's light atoms that it engages. A small imaginary one counts as real, and any under 50 cm⁻¹ is raised to that. Estimated vibrations come from a rule of ours, which turns a gas's rigid motions into soft vibrations and is fitted to calculated ones, so their prefactors are only typical ones. On 919 calculated states, most of them outside that fit, it misses the free energy's thermal part by 12% on average (about 13-fold in a rate at 280 °C), and by far more with bulky ligands, so it's shifted to match a like calculated state where there is one. Every site is taken to cover 0.2 nm², to match the calculated one, to ignore its neighbours and to trap each molecule that strikes it while it's empty. Desorption follows from that by detailed balance. “At once” marks a constant over kT/h, about 10¹³ s⁻¹, where this theory fails and no spread is given. A reaction's rate is how fast an unreacted site is converted for good, if that were its only reaction. A product can fall back until its by-product leaves, or until a further step uses it up, which is assumed to take a second. Only the time that a site spends unreacted is counted, so a rate can exceed that step's. The rate includes the wait for a molecule, so it can't exceed the collisions, and methods that all reach that limit may still differ on the barrier. Tunnelling, other conformers and a weakly bound molecule's free gliding are left out, so the spread isn't the whole error. These are single steps on an ideal face, and not rates of growth.", "celsius": [150, 250, 350, 450], "gas_pressure_Pa": 10, "log10_collisions_with_a_site_per_second": [4.5, 4.5, 4.4, 4.4], "the_whole_molecule": {"vibrations": "calculated", "entropy_of_adsorption_J_per_mol_K_at_250_C_and_1_bar": -140, "desorption": {"log10_rate_constant_per_second": {"r²SCAN+rVV10": [12.6, "at once", "at once", "at once"], "rev-vdW-DF2": [12.7, "at once", "at once", "at once"], "optB88-vdW": [11.3, 12.2, 12.7, 13.0], "HSE06-D3(BJ)": [10.3, 11.3, 12.0, 12.4], "ωB97M-V": [10.9, 11.8, 12.4, 12.8], "spread": [2.4, null, null, null]}}, "log10_share_of_sites_taken_if_it_did_not_react": {"r²SCAN+rVV10": [-8.0, -8.7, -9.1, -9.4], "rev-vdW-DF2": [-8.1, -8.8, -9.2, -9.4], "optB88-vdW": [-6.8, -7.7, -8.3, -8.6], "HSE06-D3(BJ)": [-5.8, -6.8, -7.5, -8.0], "ωB97M-V": [-6.3, -7.3, -7.9, -8.4], "spread": [2.3, 2.0, 1.7, 1.4]}}, "reactions": [{"equation": "Si₂H₆ → SiH₂(SiH₃)* + H*, opening one of the face's Si–Ge bonds", "vibrations": "calculated and estimated", "over_its_transition_state_from_the_bound_molecule": {"log10_prefactor_per_second_at_250_C": 12.8, "arrhenius_activation_energy_eV_at_250_C": {"r²SCAN+rVV10": 2.02, "rev-vdW-DF2": 1.84, "optB88-vdW": 1.86, "HSE06-D3(BJ)": 2.06, "ωB97M-V": 2.19}, "log10_rate_constant_per_second": {"r²SCAN+rVV10": [-11.2, -6.6, -3.5, -1.3], "rev-vdW-DF2": [-9.2, -5.0, -2.1, 0.0], "optB88-vdW": [-9.3, -5.1, -2.2, -0.2], "HSE06-D3(BJ)": [-11.7, -7.0, -3.8, -1.5], "ωB97M-V": [-13.3, -8.3, -4.9, -2.5], "spread": [4.1, 3.3, 2.8, 2.5]}}, "log10_reverse_rate_constant_per_second": {"r²SCAN+rVV10": [-11.9, -7.1, -3.8, -1.4], "rev-vdW-DF2": [-9.6, -5.3, -2.3, -0.1], "optB88-vdW": [-10.0, -5.5, -2.5, -0.3], "HSE06-D3(BJ)": [-12.1, -7.2, -3.9, -1.5], "ωB97M-V": [-13.4, -8.3, -4.8, -2.3], "spread": [3.8, 3.0, 2.5, 2.2]}, "log10_chance_that_a_colliding_molecule_reacts_before_it_leaves": {"r²SCAN+rVV10": [-23.8, -19.8, -17.0, -15.0], "rev-vdW-DF2": [-21.8, -18.2, -15.7, -14.1], "optB88-vdW": [-20.7, -17.3, -14.9, -13.4], "HSE06-D3(BJ)": [-22.0, -18.3, -15.8, -14.0], "ωB97M-V": [-24.1, -20.1, -17.3, -15.2], "spread": [3.4, 2.8, 2.4, 1.8]}, "log10_rate_per_site_per_second_if_it_were_the_only_reaction": {"r²SCAN+rVV10": [-19.3, -15.3, -12.6, -10.6], "rev-vdW-DF2": [-17.3, -13.7, -11.3, -9.7], "optB88-vdW": [-16.2, -12.8, -10.5, -9.0], "HSE06-D3(BJ)": [-17.5, -13.9, -11.4, -9.6], "ωB97M-V": [-19.6, -15.6, -12.8, -10.8], "spread": [3.4, 2.8, 2.3, 1.8]}}, {"equation": "Ge–H* + Si₂H₆ → Ge–SiH₂(SiH₃)* + H₂", "vibrations": "calculated", "over_its_transition_state_from_the_bound_molecule": {"log10_prefactor_per_second_at_250_C": 12.1, "log10_rate_constant_per_second": {"r²SCAN+rVV10": [-11.4, -6.9, -3.9, -1.6], "rev-vdW-DF2": [-8.6, -4.6, -1.9, 0.0], "optB88-vdW": [-9.4, -5.3, -2.5, -0.4], "HSE06-D3(BJ)": [-10.7, -6.4, -3.4, -1.2], "ωB97M-V": [-14.8, -9.6, -6.1, -3.6], "spread": [6.2, 5.0, 4.2, 3.6]}}, "log10_rate_per_site_per_second_if_it_were_the_only_reaction": {"r²SCAN+rVV10": [-19.5, -15.6, -13.0, -11.0], "rev-vdW-DF2": [-16.7, -13.4, -11.1, -9.4], "optB88-vdW": [-16.2, -13.0, -10.7, -9.1], "HSE06-D3(BJ)": [-16.5, -13.2, -10.9, -9.3], "ωB97M-V": [-21.1, -16.9, -14.1, -12.0], "spread": [4.9, 3.9, 3.4, 2.9]}}, {"equation": "Ge–H* + Si₂H₆ → Ge–SiH₃* + SiH₄", "vibrations": "calculated and estimated", "over_its_transition_state_from_the_bound_molecule": {"log10_prefactor_per_second_at_250_C": 12.5, "log10_rate_constant_per_second": {"r²SCAN+rVV10": [-12.0, -7.3, -4.1, -1.8], "rev-vdW-DF2": [-11.1, -6.6, -3.5, -1.3], "optB88-vdW": [-12.3, -7.6, -4.3, -2.0], "HSE06-D3(BJ)": [-12.8, -8.0, -4.7, -2.3], "ωB97M-V": [-17.5, -11.8, -7.9, -5.0], "spread": [6.4, 5.2, 4.4, 3.7]}}, "log10_rate_per_site_per_second_if_it_were_the_only_reaction": {"r²SCAN+rVV10": [-20.0, -16.0, -13.2, -11.2], "rev-vdW-DF2": [-19.2, -15.4, -12.7, -10.7], "optB88-vdW": [-19.1, -15.3, -12.6, -10.7], "HSE06-D3(BJ)": [-18.6, -14.8, -12.2, -10.3], "ωB97M-V": [-23.8, -19.1, -15.8, -13.4], "spread": [5.2, 4.3, 3.6, 3.1]}}, {"equation": "Ge–H* + Si₂H₆ → Ge–SiH₃* + SiH₄", "vibrations": "calculated and estimated", "over_its_transition_state_from_the_bound_molecule": {"log10_prefactor_per_second_at_250_C": 13.1, "log10_rate_constant_per_second": {"r²SCAN+rVV10": [-12.8, -7.9, -4.5, -2.0], "rev-vdW-DF2": [-10.3, -5.8, -2.8, -0.6], "optB88-vdW": [-11.0, -6.4, -3.2, -1.0], "HSE06-D3(BJ)": [-13.2, -8.1, -4.7, -2.2], "ωB97M-V": [-17.5, -11.6, -7.6, -4.8], "spread": [7.2, 5.8, 4.8, 4.2]}}, "log10_rate_per_site_per_second_if_it_were_the_only_reaction": {"r²SCAN+rVV10": [-20.9, -16.5, -13.6, -11.4], "rev-vdW-DF2": [-18.5, -14.6, -11.9, -10.0], "optB88-vdW": [-17.8, -14.1, -11.5, -9.6], "HSE06-D3(BJ)": [-18.9, -15.0, -12.3, -10.3], "ωB97M-V": [-23.8, -18.9, -15.6, -13.1], "spread": [6.0, 4.8, 4.1, 3.5]}}, {"equation": "Si–H* + Si₂H₆ → Si–SiH₂(SiH₃)* + H₂", "vibrations": "calculated and estimated", "over_its_transition_state_from_the_bound_molecule": {"log10_prefactor_per_second_at_250_C": 12.4, "log10_rate_constant_per_second": {"r²SCAN+rVV10": [-14.0, -8.9, -5.5, -3.0], "rev-vdW-DF2": [-10.8, -6.4, -3.4, -1.2], "optB88-vdW": [-11.5, -7.0, -3.9, -1.6], "HSE06-D3(BJ)": [-13.0, -8.2, -4.9, -2.5], "ωB97M-V": [-17.7, -11.9, -8.0, -5.2], "spread": [6.9, 5.5, 4.6, 4.0]}}, "log10_rate_per_site_per_second_if_it_were_the_only_reaction": {"r²SCAN+rVV10": [-22.0, -17.6, -14.6, -12.4], "rev-vdW-DF2": [-19.0, -15.2, -12.5, -10.6], "optB88-vdW": [-18.4, -14.7, -12.1, -10.3], "HSE06-D3(BJ)": [-18.8, -15.0, -12.4, -10.5], "ωB97M-V": [-24.0, -19.2, -16.0, -13.6], "spread": [5.6, 4.5, 3.9, 3.3]}}]}, "run_times": ["placing of the adsorbate's starts, by geometry alone: 4 s on 4 vCPUs (AMD EPYC).", "relaxations with a learned potential, and not DFT, 2 runs (88 atoms): 1 to 36 s each on one shared H100.", "anneals by molecular dynamics, and relaxations with a learned potential, and not DFT, 6 runs (83 to 88 atoms): 21 to 60 s each on one shared H100.", "search for poses with the learned potential PET-MAD-S 1.6.0 and D3 (88 atoms): 753 s on 16 vCPUs (AMD EPYC).", "r²SCAN+rVV10 relaxation, with the learned potential PET-MAD choosing the steps, 20 runs (80 to 88 atoms): 42 to 160 s each on 16 vCPUs (AMD EPYC, Intel Xeon).", "r²SCAN+rVV10 single point, with a search for lower electronic states, 33 runs (80 to 88 atoms): 75 to 369 s each on 16 vCPUs (AMD EPYC, Intel Xeon).", "r²SCAN+rVV10 relaxation of a molecule in the DFT code, with the learned potential PET-MAD choosing the steps, 5 runs (2 to 8 atoms): 16 to 56 s each on 8 vCPUs (AMD EPYC, Intel Xeon).", "r²SCAN+rVV10 single point of a molecule in the DFT code, with a search for lower electronic states, 5 runs (2 to 8 atoms): 18 to 73 s each on 8 vCPUs (AMD EPYC, Intel Xeon).", "search for the step's paths with the learned potential PET-MAD and D3(BJ), 8 runs (88 atoms): 1,234 to 3,640 s each on 16 vCPUs (AMD EPYC, Intel Xeon).", "first guesses at the step's saddles with the learned potential PET-MAD and D3(BJ), 8 runs (88 atoms): 164 to 345 s each on 16 vCPUs (AMD EPYC, Intel Xeon).", "searches for saddles and their ends with a learned potential, and not DFT, 24 runs (88 atoms): 18 to 461 s each on one shared H100.", "turning groups about their bonds, with no energies, 8 runs: 2 s each on 4 vCPUs (AMD EPYC).", "checks of the proposed structures with the learned potential PET-MAD and D3(BJ), 8 runs (88 atoms): 56 to 113 s each on 8 vCPUs (AMD EPYC).", "r²SCAN+rVV10 search for saddles and their ends in the DFT code, with the learned potential PET-MAD choosing the steps, 5 runs (88 atoms): 550 to 2,308 s each on 32 vCPUs (AMD EPYC, Intel Xeon).", "rev-vdW-DF2 single point of a molecule in the DFT code, with a search for lower electronic states, 5 runs (2 to 8 atoms): 16 to 49 s each on 8 vCPUs (AMD EPYC, Intel Xeon).", "optB88-vdW single point of a molecule in the DFT code, with a search for lower electronic states, 5 runs (2 to 8 atoms): 16 to 50 s each on 8 vCPUs (AMD EPYC, Intel Xeon).", "HSE06-D3(BJ) single point of a molecule in the DFT code, with a search for lower electronic states, 5 runs (2 to 8 atoms): 25 to 45 s each on 8 vCPUs (Intel Xeon).", "ωB97M-V single point of a molecule in the DFT code, with a search for lower electronic states, 5 runs (2 to 8 atoms): 68 to 198 s each on 8 vCPUs (Intel Xeon).", "rev-vdW-DF2 single point, with a search for lower electronic states, 2 runs (80 to 88 atoms): 50 to 67 s each on 16 vCPUs (AMD EPYC).", "optB88-vdW single point, with a search for lower electronic states, 2 runs (80 to 88 atoms): 70 to 97 s each on 16 vCPUs (AMD EPYC, Intel Xeon).", "HSE06-D3(BJ) single point, with a search for lower electronic states, 2 runs (80 to 88 atoms): 330 to 901 s each on 16 vCPUs (AMD EPYC, Intel Xeon).", "ωB97M-V single point, with a search for lower electronic states, 2 runs (80 to 88 atoms): 1,685 to 2,524 s each on 16 vCPUs (AMD EPYC, Intel Xeon).", "rev-vdW-DF2 single points on 3 structures in the DFT code, with a search for lower electronic states (88 atoms): 180 s on 16 vCPUs (AMD EPYC).", "optB88-vdW single points on 3 structures in the DFT code, with a search for lower electronic states (88 atoms): 220 s on 16 vCPUs (AMD EPYC).", "HSE06-D3(BJ) single points on 3 structures in the DFT code, with a search for lower electronic states (88 atoms): 1,290 s on 16 vCPUs (AMD EPYC).", "ωB97M-V single points on 3 structures in the DFT code, with a search for lower electronic states (88 atoms): 7,013 s on 16 vCPUs (AMD EPYC).", "rev-vdW-DF2 single points on 4 structures in the DFT code, with a search for lower electronic states, 4 runs (88 atoms): 241 to 480 s each on 16 vCPUs (AMD EPYC, Intel Xeon).", "optB88-vdW single points on 4 structures in the DFT code, with a search for lower electronic states, 4 runs (88 atoms): 257 to 914 s each on 16 vCPUs (AMD EPYC, Intel Xeon).", "HSE06-D3(BJ) single points on 4 structures in the DFT code, with a search for lower electronic states, 4 runs (88 atoms): 1,745 to 2,855 s each on 16 vCPUs (AMD EPYC, Intel Xeon).", "ωB97M-V single points on 4 structures in the DFT code, with a search for lower electronic states, 4 runs (88 atoms): 6,360 to 17,536 s each on 16 vCPUs (AMD EPYC, Intel Xeon).", "r²SCAN+rVV10 force constants by finite differences in the DFT code, 14 runs (80 to 88 atoms): 98 to 2,534 s each on 16 vCPUs (AMD EPYC, Intel Xeon).", "r²SCAN+rVV10 force constants by finite differences in the DFT code, 2 runs (2 to 8 atoms): 21 to 207 s each on 8 vCPUs (AMD EPYC)."]}